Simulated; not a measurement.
{"formula": "YAuZn", "space_group": "P-62m", "property": "relaxed structure and formation energy", "method": {"name": "r²SCAN", "program": "our DFT code", "known_error": "On alloys and other crystals with few anions or none in our tests, it missed measured formation enthalpies by 0.05 eV per atom and volumes by 1.5% on average. Its competing phases and elements may have used one too. Put on one zero, their energies agreed within 0.13 meV per atom in nine of ten, but about one magnetic run in fifty ended in another state."}, "notes": ["A learned potential took the relaxation's first steps, and DFT finished it. No distortion of lower symmetry was looked for, except any that an order of spins or orbitals brings, so the crystal may be unstable against one.", "The values with spin–orbit coupling rest on a further run, with no atom moved. All the others leave it out. In our tests on six compounds, our DFT code and VASP differed by 0.01 eV per atom on average in the coupling's effect on the formation energy.", "The hull is built from a list of measured and predicted phases of these elements, in the same method. Most of those were relaxed by a learned potential and then loosely by DFT, which in a few left the potential's cell as it was.", "In our tests the cohesive energies of 22 transition metals missed by 0.4 eV per atom on average, and a compound carries its elements' errors in proportion.", "The states at the Fermi level are averaged over about 0.1 eV.", "A label such as Au1 counts that element's sites, in the structure's order.", "The formation energy is relative to hcp Y (ferromagnetic in r²SCAN, unlike the real metal; the moments lower that metal by about 40 meV per Y atom), fcc Au and hcp Zn."], "values": {"formation_energy_eV_per_atom": -0.741, "energy_above_hull_meV_per_atom": 8, "cohesive_energy_eV_per_atom": 3.75, "band_gap_eV": 0.0, "states_at_fermi_level_per_eV_per_atom": 0.63, "unenhanced_sommerfeld_coefficient_mJ_per_K2_per_mol_of_atoms": 1.49, "density_g_per_cm3": 9.46, "volume_Å3_per_atom": 20.55, "magnetic_order": "none", "formation_energy_with_spin_orbit_eV_per_atom": -0.774, "band_gap_with_spin_orbit_eV": 0.0, "states_at_fermi_level_with_spin_orbit_per_eV_per_atom": 0.57, "dimensions_of_bonding": 3, "is_polar": false, "nearest_neighbours_Å": {"Au–Zn": 2.7, "Y–Au": 2.98}, "neighbours": {"Y": "5 Au (4 at 2.98 and 1 at 3.00 Å) and 6 Zn (2 at 3.20 and 4 at 3.27 Å)", "Au1": "6 Zn at 2.70 Å and 3 Y at 3.00 Å", "Au2": "3 Zn at 2.82 Å and 6 Y at 2.98 Å", "Zn": "4 Au (2 at 2.70 and 2 at 2.82 Å), 6 Y (2 at 3.20 and 4 at 3.27 Å) and 2 Zn at 3.25 Å"}, "shortest_distances_of_other_pairs_Å": {"Y–Y": 3.89, "Au–Au": 3.89}, "lowest_mixture_of_other_formulas": [{"formula": "Y3Au2Zn4", "space_group": "C2/m", "share_of_atoms": 0.5, "formation_energy_eV_per_atom": -0.635, "structure_is_from": "Alexandria"}, {"formula": "Y3Au4Zn2", "space_group": "Amm2", "share_of_atoms": 0.5, "formation_energy_eV_per_atom": -0.797, "structure_is_from": "the Materials Project"}], "energy_above_that_mixture_meV_per_atom": -25}, "structure": {"cell": {"a": 7.413, "c": 3.886}, "sites": [["Y", "3f", 0.4048, 0, 0], ["Au", "1a", 0, 0, 0], ["Au", "2d", "1/3", "2/3", 0.5], ["Zn", "3g", 0.747, 0, 0.5]], "relaxed_in": "r²SCAN", "before_relaxation": {"source": "a calculated one from the Open Quantum Materials Database", "space_group": "P-62m", "cell": {"a": 7.523, "c": 3.854}, "sites": [["Y", "3f", 0.402, 0, 0], ["Au", "1a", 0, 0, 0], ["Au", "2d", "1/3", "2/3", 0.5], ["Zn", "3g", 0.7408, 0, 0.5]]}}, "notes_on_the_results": {"notes": ["The crystal lies 8 meV per atom above another structure of this formula, one built by analogy with a form of CeAuZn, in space group Pnma. That structure has a formation energy of −0.749 eV per atom and 20.3 Å³ per atom, and is listed with 12 atoms in its primitive cell. On its own mesh of k-points, that structure's gap is zero in r²SCAN.", "The relaxed crystal is itself among the listed phases, one built by analogy with a form of YMgAu.", "No lower state came from starting with parallel or opposed spins."]}, "run_times": {"relaxation_and_ground_state": ["Our DFT code, r²SCAN single point, 11 runs: from 10 s (9 atoms, 225 k-points, light settings) to 43 s (18 atoms, 5×5×5 k-mesh, spin-polarised, light settings) on 4 vCPUs (AMD EPYC), summing to 3.8 min.", "Our DFT code, r²SCAN single point, 3 runs (18 atoms, spin-polarised, light settings): from 21 s (180 k-points) to 36 s (162 k-points) on 16 vCPUs (AMD EPYC), summing to 91 s.", "Our DFT code, r²SCAN relaxation (9 atoms, 250 k-points, 6 steps): 33 s on 4 vCPUs (AMD EPYC).", "Our DFT code, r²SCAN relaxation (9 atoms, 637 k-points, 8 steps): 20 s on 16 vCPUs (AMD EPYC).", "Our DFT code, r²SCAN single point with band energies (9 atoms, 270 k-points, bands at 128 k-points): 14 s on 16 vCPUs (AMD EPYC).", "Our DFT code, r²SCAN single point with density of states (9 atoms, 128 k-points, 1,024-point k-mesh for the density of states): 24 s on 4 vCPUs (AMD EPYC).", "Our DFT code, r²SCAN+SOC single point with density of states (9 atoms, 128 k-points, 1,024-point k-mesh for the density of states): 32 s on 16 vCPUs (AMD EPYC).", "Together these used 61 vCPU-minutes."]}}